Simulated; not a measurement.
{"material": "amorphous In₃SbTe₂", "nominal_atomic_percent": {"In": 50.0, "Sb": 16.67, "Te": 33.33}, "how_its_cells_were_made": "A learned potential (a NEP) cooled 6 melts of about 102 atoms (starting temperature 1200 K) at 0.7 to 2.1 K/ps, under 0.3 GPa, and another, PET-MAD, annealed them. VASP, in r²SCAN+rVV10 without spin, then relaxed each glass's atoms and volume at 0 K. The melts were cooled under a load, which was chosen to bring six trial glasses near their measured densities. So fast a quench leaves more disorder than a real glass has, and the composition may really crystallise or unmix.", "cell": "Number 3 of 6. One cell's values scatter about the glass's.", "atoms_in_the_cell": {"In": 51, "Sb": 17, "Te": 34}, "structure": {"method": "A learned potential's quench, last relaxed in r²SCAN+rVV10 by our DFT code.", "cubic_cell_side_angstrom": 14.845, "positions_angstrom": {"In": [[4.76, 6.38, 2.03], [4.67, 8.77, 6.54], [9.27, 2.17, 13.28], [0.54, 0.73, 0.97], [8.88, 5.9, 3.14], [10.14, 12.98, 11.87], [13.66, 2.18, 10.41], [2.74, 12.03, 14.68], [5.87, 5.31, 8.05], [1.48, 9.85, 2.89], [10.23, 6.64, 5.55], [3.56, 2.16, 3.77], [12.29, 13.19, 9.74], [6.38, 2.7, 6.51], [0.1, 12.61, 10.81], [0.22, 8.04, 8.62], [3.41, 2.55, 8.09], [5.46, 12.52, 6.87], [8.14, 9.28, 9.66], [13.58, 3.07, 14.84], [9.89, 5.02, 9.14], [8.22, 11.36, 14.64], [13.02, 6.19, 11.61], [14.56, 14.23, 13.28], [4.26, 8.87, 11.46], [12.38, 9.04, 1.03], [8.84, 0.06, 6.03], [3.26, 4.6, 5.45], [11.81, 13.32, 1.06], [3.74, 13.78, 9.14], [10.77, 9.53, 5.31], [10.91, 13.44, 4.91], [9.4, 0.76, 10.57], [13.55, 10.29, 12.01], [6.37, 1.28, 14.72], [0.75, 14.1, 5.03], [5.64, 9.85, 13.93], [3.86, 13.57, 3.26], [14.35, 0.74, 7.11], [4.32, 6.48, 13.74], [9.37, 11.49, 8.38], [6.73, 4.34, 0.22], [6.8, 3.58, 12.01], [5.36, 13.64, 12.29], [0.27, 8.45, 13.59], [0.45, 4.62, 2.35], [7.64, 11.7, 2.72], [0.47, 11.37, 5.88], [9.5, 1.87, 2.82], [9.35, 8.12, 11.93], [14.64, 7.19, 5.79]], "Sb": [[12.59, 3.38, 5.81], [6.96, 8.22, 4.96], [13.9, 11.78, 0.04], [12.14, 5.64, 7.5], [2.65, 4.28, 0.47], [1.69, 7.57, 11.12], [14.5, 4.79, 9.59], [4.87, 1.35, 11.07], [1.19, 3.51, 12.95], [2.4, 4.82, 10.68], [13.86, 9.54, 4.26], [8.57, 8.27, 1.47], [6.73, 13.96, 4.24], [3.45, 1.52, 0.59], [1.03, 12.72, 2.02], [2.53, 0.99, 12.71], [6.04, 9.23, 2.42]], "Te": [[3.22, 6.64, 7.57], [10.57, 11.37, 2.9], [3.0, 11.92, 11.83], [9.47, 14.13, 14.56], [2.02, 6.66, 3.76], [12.96, 5.47, 3.86], [12.43, 8.55, 9.91], [6.63, 1.58, 2.88], [12.33, 1.32, 12.77], [7.43, 11.82, 11.74], [11.72, 1.07, 8.55], [7.43, 7.23, 13.96], [7.99, 2.94, 9.28], [12.12, 0.61, 2.94], [8.32, 7.05, 7.81], [5.59, 5.99, 10.89], [5.4, 10.03, 9.01], [5.37, 13.24, 0.32], [2.62, 9.09, 0.36], [0.56, 1.84, 3.62], [3.4, 10.82, 4.9], [7.87, 13.99, 8.52], [9.44, 2.85, 5.61], [13.54, 6.19, 14.5], [9.69, 4.05, 0.97], [0.67, 3.51, 6.87], [8.08, 10.97, 5.76], [1.18, 10.91, 8.56], [6.23, 5.37, 4.39], [10.83, 10.19, 13.32], [0.98, 0.37, 9.6], [12.02, 11.72, 7.03], [10.25, 5.38, 11.94], [3.34, 0.16, 6.08]]}}, "density": {"method": "The volume that VASP's r²SCAN+rVV10 gave after the learned potential's quench.", "known_error": "It was about 4% under the measured density in 32 chalcogenide glasses and films.", "g_per_cm3": 6.23}, "thermal_conductivity": {"method": "Calculated by the harmonic theory of Allen and Feldman, in r²SCAN+rVV10 without spin, by our plane-wave PAW DFT code. That relaxed the cell's atoms again at its volume, to 0.003 eV/Å, and found its force constants by perturbation theory, at 300 eV and Γ. They were interpolated to 4×4×4 wavevectors. The long-ranged forces of the Born charges are left out in this cell, where the filled and empty levels at that k-point, which may be a defect's, lie within 0.5 eV, and the levels there are smeared by 0.05 eV. A mode's diffusivity sums its couplings to the others by the heat flux, and we gave that sum's delta function a Gaussian's standard deviation of 0.27 meV, which is four spacings of the lower half of the modes. The modes have Bose–Einstein statistics, and the structure is frozen at every temperature. Anharmonicity, the long free paths of sound waves, any electrons' heat and a film's interfaces are left out.", "known_error": "It usually reads low, and it failed its check on changes. For about 35 chalcogenide glasses and films at room temperature, it gave a median of about 0.75 of the measured value, and 0.6 to 1.15 for eight in ten. Most bulk selenides read about 0.7, as did Ge₂Sb₂Te₅, the best-measured film, while one laboratory's films and two Te-rich glasses mostly read high. It followed the changes among bulk Ge–Ga–Se glasses, but among like tellurides it did worse than assuming none. Other temperatures are unchecked, and many such glasses soften or crystallise below 600 K.", "at_300_k_w_per_m_k": 0.182, "along_x_y_and_z_at_300_k_w_per_m_k": [0.182, 0.166, 0.198], "by_temperature_w_per_m_k": {"100 K": 0.171, "150 K": 0.178, "200 K": 0.18, "250 K": 0.181, "300 K": 0.182, "400 K": 0.183, "500 K": 0.183, "600 K": 0.183}}, "notes_on_the_results": {"remarks": ["1 of the 6 melts showed Bragg peaks at first, and ended amorphous only when cooled again, faster."]}, "run_times": ["r²SCAN+rVV10 relaxation, perturbation theory and Allen–Feldman sums in our DFT code (102 atoms): 2,895 s on 16 vCPUs (AMD EPYC)."]}